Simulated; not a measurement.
{"formula": "MnNbTe2", "space_group": "Cmce", "property": "relaxed structure and formation energy", "method": {"name": "r²SCAN+rVV10", "program": "dft", "known_error": "On layered crystals in our tests, it missed measured formation enthalpies by 0.08 eV per atom and volumes by 1.9% on average. Its competing phases and elements may have used any of our builds. Put on one zero, their energies agreed within 0.13 meV per atom in nine of ten, but about one magnetic run in fifty ended in another state."}, "notes": ["The values with spin–orbit coupling rest on a further run, with no atom moved and the spins started along c. All the others leave it out.", "The hull is built from a list of measured and predicted phases of these elements, in the same method. Most of those were relaxed by a learned potential and then loosely by DFT, which in a few left the potential's cell as it was.", "In our tests the cohesive energies of 22 transition metals missed by 0.4 eV per atom on average, and a compound carries its elements' errors in proportion.", "The states at the Fermi level are averaged over about 0.1 eV.", "A label such as Te1 counts that element's sites, in the structure's order.", "The formation energy is relative to antiferromagnetic δ-Mn (lower in r²SCAN+rVV10 than its usual form), bcc Nb and trigonal Te.", "r²SCAN+rVV10 can give a metal moments that are too large, or that the real one lacks, and can choose the wrong order."], "caution": "Some of these results are doubtful; see the notes after them.", "structure": {"cell": {"a": 8.348, "b": 14.871, "c": 6.372}, "sites": [["Mn", "8f", 0, 0.0685, 0.149], ["Nb", "8d", 0.276, 0, 0], ["Te", "8e", 0.25, 0.1645, 0.25], ["Te", "8f", 0, 0.1052, 0.735]], "relaxed_in": "r²SCAN+rVV10", "before_relaxation": {"source": "a guess, made by putting other elements into another crystal's structure, and relaxing or resizing it with learned potentials", "space_group": "P2_1/c", "cell": {"a": 8.767, "b": 6.494, "c": 8.212, "beta": 117.38}, "sites": [["Mn", "4e", 0.1324, 0.1511, 0.065], ["Nb", "4e", 0.0001, 0.5002, 0.2161], ["Te", "4e", 0.2061, 0.7394, 0.1009], ["Te", "4e", 0.32, 0.25, 0.4071]]}}, "values": {"formation_energy_eV_per_atom": -0.45, "energy_above_hull_meV_per_atom": 90, "cohesive_energy_eV_per_atom": 4.26, "band_gap_eV": 0.0, "states_at_fermi_level_per_eV_per_atom": 0.25, "unenhanced_sommerfeld_coefficient_mJ_per_K2_per_mol_of_atoms": 0.59, "density_g_per_cm3": 6.77, "volume_Å3_per_atom": 24.72, "magnetic_order": "antiferromagnetic", "kind_of_order_is_decided_in_this_method": false, "net_moment_μB_per_formula_unit": 0.0, "formation_energy_with_spin_orbit_eV_per_atom": -0.443, "band_gap_with_spin_orbit_eV": 0.0, "states_at_fermi_level_with_spin_orbit_per_eV_per_atom": 0.25, "dimensions_of_bonding": 2, "is_polar": false, "nearest_neighbours_Å": {"Mn–Te": 2.61, "Mn–Nb": 2.69}, "neighbours": {"Mn": "4 Te (2 at 2.61 and 2 at 2.69 Å), 4 Nb (2 at 2.69 and 2 at 3.09 Å) and 1 Mn at 2.79 Å [MnTe₄ tetrahedron, angles 98 to 118°]", "Nb": "4 Mn (2 at 2.69 and 2 at 3.09 Å), 6 Te (2 at 2.86, 2 at 2.93 and 2 at 3.26 Å) and 2 Nb at 3.22 Å [NbTe₆ octahedron, uneven bonds, angles 80 to 103°]", "Te1": "2 Mn at 2.61 Å (114° apart) and 2 Nb at 2.93 Å", "Te2": "2 Mn at 2.69 Å and 4 Nb (2 at 2.86 and 2 at 3.26 Å)"}, "lowest_mixture_of_other_formulas": [{"formula": "MnTe", "space_group": "P4/nmm", "share_of_atoms": 0.5, "formation_energy_eV_per_atom": -0.568, "structure_is_from": "our own calculations"}, {"formula": "Nb9Te8", "space_group": "P1", "share_of_atoms": 0.354, "formation_energy_eV_per_atom": -0.492, "structure_is_by_analogy": true}, {"formula": "Nb3Te4", "space_group": "P6_3/m", "share_of_atoms": 0.146, "formation_energy_eV_per_atom": -0.561, "structure_is_from": "the Materials Project"}], "energy_above_that_mixture_meV_per_atom": 90}, "notes_on_the_results": {"notes": ["DFT reaches this structure both by itself and after a learned potential has taken the relaxation's first steps. No distortion of lower symmetry was looked for, except any that an order of spins or orbitals brings, so the crystal may be unstable against one.", "The crystal's relaxation began in space group P2_1/c with 16 atoms in the primitive cell, and ended within 0.03 Å of the higher symmetry of space group Cmce.", "Through its 4 Te, Mn shares faces with 2 Nb, edges with 1 Mn and 2 Nb, and corners with 2 Mn (Mn–Te–Mn 114°) and 2 Nb. Through its 6 Te, Nb shares faces with 2 Mn and 2 Nb, edges with 2 Mn and 2 Nb, and corners with 2 Mn and 4 Nb (Nb–Te–Nb 118°).", "The strongest bonds, judged by their lengths, form layers, and the shortest contact between those is Te–Te at 4.01 Å.", "The MnTe in the mixture lies 12 meV per atom below its usual form, which is in space group P6_3/mmc (COD 1537607).", "Another structure of this formula, one built by analogy with a form of FeNbTe₂, in space group Pmna, lies 1 meV per atom below the crystal, which counts as a tie, and has nearly the same volume.", "The relaxed crystal is itself among the listed phases, one built by analogy with a form of CoNbTe₂.", "The magnetic order is undecided, since the lowest states are too close to rank with confidence.", "It has no gap, as the valence and conduction bands overlap, by at least 0.31 eV.", "With spin–orbit coupling it has no gap, as the valence and conduction bands overlap by at least 0.26 eV. Without it there is none, as they overlap by at least 0.31 eV. The two overlaps come from different k-points, so a change in them needn't all be the coupling's."]}, "run_times": {"relaxation_and_ground_state": ["The learned potential PET-OMat, first guess at the structure, which DFT may not use (16 atoms): 18 s on 4 vCPUs (AMD EPYC).", "r²SCAN+rVV10 single point, 2 runs (16 atoms, spin-polarised): 34 s (24 k-points) and 44 s (120 k-points, light settings) on 16 vCPUs (AMD EPYC).", "r²SCAN+rVV10 single point (16 atoms, 24 k-points, spin-polarised): 2.6 min on 4 vCPUs (Intel Xeon).", "r²SCAN+rVV10 relaxation, 7 runs (spin-polarised): from 23 s (16 atoms, 36 k-points, 5 steps) to 2.2 min (16 atoms, 96 k-points, 20 steps) on 16 vCPUs, summing to 8.1 min.", "r²SCAN+rVV10 single point, 17 runs (spin-polarised, light settings): from 14 s (16 atoms, 120 k-points) to 2.1 min (64 atoms, 36 k-points) on 16 vCPUs, summing to 9.4 min.", "r²SCAN+rVV10 single point with band energies, 3 runs (32 atoms, 120 k-points, spin-polarised): from 65 s (bands at 30 k-points) to 4.4 min (bands at 34 k-points) on 16 vCPUs, summing to 9.3 min.", "r²SCAN+rVV10 single point with density of states (32 atoms, 30 k-points, 240-point k-mesh for the density of states, spin-polarised): 62 s on 16 vCPUs (AMD EPYC).", "r²SCAN+rVV10+SOC single point with density of states (32 atoms, 30 k-points, 240-point k-mesh for the density of states): 3.8 min on 16 vCPUs (AMD EPYC).", "r²SCAN+rVV10+SOC single point with band energies (32 atoms, 30 k-points, bands at 15 k-points): 2.0 min on 16 vCPUs (AMD EPYC).", "Together these used 9.5 vCPU-hours."]}}